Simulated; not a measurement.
{"material": "amorphous SiO₂/largely crystalline HfO₂ with an oxide layer of 75% Ge and 25% Zr", "family": "dipole layers between amorphous silica and largely crystalline hafnia", "design": {"dopant": "Zr", "codopant": "Ge", "share": 75}, "added_cations_1e14_per_cm2": {"Ge": 5.44, "Zr": 1.81}, "method": "Learned potentials made this structure. NEP89 quenched the two films, and PET-MAD relaxed them, and then, with every mass set to 25 u, melted the middle of the stack at 5000 K, held it at 3200 K for 4.5 ps, cooled it to 1400 K in 9 ps and then to 100 K, and relaxed it. r²SCAN at 500 eV (PAW, Γ point, dipole correction) then relaxed it for up to 12 steps, towards 0.12 eV/Å. Atoms tagged 0 stayed where the potentials put them, and those tagged 2 moved as one body. The undoped stacks' and crystalline oxides' values were calculated beforehand in the DFT code, with the same PAW files. A threshold shift is the vacuum step of a blank, which is the same stack with a layer of HfO₂, less this stack's.", "check_against_measurements": "This method missed its check: for six elements, differences between mean shifts were 0.32 V off, where 0.25 was allowed and predicting no change gives 0.44. That supports a large change's direction, and not its size. The other quantities are unchecked. No measured shift was compared for Ge. No measured shift was compared for Zr.", "limits": "There is no silicon channel, gate metal or fixed charge, and the layer was put at the interface by hand. The potentials have no explicit long-range electrostatics. PET-MAD's energies favour large dipoles more than r²SCAN's do, so it probably exaggerates differences between layers. The slab's free faces can set its gap. The melt's height is fixed by an assumed volume for each oxide, which the added thickness mostly repeats.", "note": "This is one small glass. Its step scatters from glass to glass by 0.6 to 1.2 V, depending on the layer, so only the mean of many is a prediction. A state's shares are as the DFT code divides it among the atoms, and another division would give other shares.", "zero_of_the_shifts": "The blank only adds HfO₂ to HfO₂, which should shift nothing, yet its vacuum step lies 0.26 ± 0.05 V from that of the stack with no layer, for an unknown cause. So the zero of these shifts is unsure by about that much, and those from the blank were mostly more negative than the measured ones. This layer's mean shift is negative from the blank and positive from the stack with no layer, so the calculation doesn't show which way it moves a threshold.", "threshold_shift_of_all_cells_V": {"mean": -0.076, "standard_error": 0.07, "cells": 124, "mean_from_the_stack_with_no_layer": 0.179}, "r2SCAN": {"vacuum_step_hafnia_less_silica_eV": -2.243, "slab_gap_eV": 3.741, "highest_filled_state_shares": {"O": 0.95, "Si": 0.04, "Hf": 0.0, "Ge": 0.01, "Zr": 0.0}, "lowest_empty_state_shares": {"O": 0.51, "Si": 0.01, "Hf": 0.29, "Ge": 0.17, "Zr": 0.02}, "threshold_shift_V": 0.948, "largest_force_left_eV_per_angstrom": 0.155, "dopants": {"Ge": {"effective_coordination_number": 4.4, "oxygen_bond_angstrom": 1.794, "share_of_its_oxygens_on_Si": 0.38, "share_of_its_oxygens_on_Hf": 0.46}, "Zr": {"effective_coordination_number": 4.9, "oxygen_bond_angstrom": 2.066, "share_of_its_oxygens_on_Si": 0.36, "share_of_its_oxygens_on_Hf": 0.73}}, "Si_O_Si_bridges": 42, "oxygens_on_one_Si": 12, "O_O_bonds": 0}, "structure_from_the_learned_potentials": {"cell_angstrom": [10.5, 10.5, 29.0], "elements": "O O Si O O O O Si O O O Si O O O Si O Si Si O O O O O O O Si O Si Si O O O Si O O Si O Si O Si O O O O Si O O Si O Si O O O O Si O O Si O O Si Si O O Si Si O Si Si O O O O Hf O O O O O O O O O Hf Hf O Hf Hf O O Hf O Hf O O O Hf O Hf Hf O O O O O O Hf Hf O O O Hf Hf O O Hf O Hf O O Hf O O O Hf O O O O Hf Hf O Hf O O O Hf O O O O Hf Hf Ge O O O O O O Ge Ge Ge O O O O O Zr Ge O O Zr O O O Ge", "tags": "100010011000011001001011001001101010111110011001111100111000010011110011221211122212221211122112112121212221221112121211222212211112221121112121111111111111111111111111", "positions_angstrom": [[6.353, 9.123, 9.908], [10.329, 9.98, 5.478], [3.38, 1.358, 6.182], [6.757, 5.049, 8.375], [0.636, 9.403, 10.065], [6.169, 8.656, 5.678], [4.841, 9.188, 7.861], [3.255, 9.326, 11.995], [2.005, 2.713, 13.797], [3.032, 5.545, 5.253], [8.821, 7.913, 5.554], [7.364, 7.682, 6.222], [7.902, 3.769, 6.406], [8.155, 7.219, 10.298], [2.731, 2.63, 10.174], [0.332, 0.782, 6.297], [10.494, 8.426, 7.587], [3.977, 2.167, 9.211], [10.331, 9.633, 8.676], [9.469, 2.91, 8.403], [9.067, 4.724, 10.218], [4.723, 3.605, 9.003], [5.862, 5.024, 10.91], [4.941, 0.92, 9.677], [10.488, 4.592, 6.698], [1.016, 7.548, 5.288], [8.793, 3.164, 9.873], [3.54, 8.05, 5.916], [9.413, 3.357, 6.842], [4.588, 5.176, 11.925], [0.586, 7.913, 17.817], [0.295, 0.471, 7.9], [9.287, 2.163, 11.069], [10.304, 8.426, 5.956], [4.381, 8.861, 13.005], [1.853, 0.997, 5.861], [0.543, 8.298, 11.273], [2.649, 6.863, 16.67], [2.093, 4.124, 10.502], [9.336, 5.893, 12.501], [9.285, 1.602, 12.6], [9.912, 2.078, 5.974], [6.963, 6.157, 5.918], [7.183, 2.972, 9.833], [1.195, 4.621, 9.234], [3.625, 4.202, 6.02], [1.872, 6.428, 7.419], [1.965, 8.334, 12.024], [7.684, 8.427, 9.308], [3.769, 9.317, 10.438], [6.124, 4.175, 9.571], [0.245, 0.99, 12.938], [3.558, 1.579, 7.788], [3.666, 2.724, 5.33], [3.24, 5.182, 10.975], [4.949, 9.783, 9.421], [1.89, 0.473, 15.086], [4.324, 0.111, 5.714], [2.386, 6.914, 5.935], [5.187, 4.408, 6.387], [7.48, 7.823, 7.821], [7.619, 10.235, 14.327], [4.714, 9.126, 6.259], [2.556, 3.998, 7.243], [7.381, 0.939, 15.421], [9.27, 6.181, 10.865], [1.744, 1.075, 13.557], [1.009, 4.054, 11.717], [6.7, 4.818, 6.764], [1.29, 4.928, 7.655], [9.861, 8.505, 12.372], [8.773, 9.629, 9.149], [6.445, 5.819, 23.682], [1.195, 8.573, 21.922], [8.579, 2.658, 15.734], [1.187, 5.845, 21.73], [2.662, 7.367, 19.685], [3.041, 1.985, 19.885], [6.643, 3.215, 16.214], [4.699, 8.575, 21.91], [4.698, 0.6, 21.725], [6.446, 0.569, 23.678], [8.206, 4.788, 18.222], [2.943, 5.82, 23.676], [9.948, 9.693, 22.219], [8.193, 1.856, 23.315], [9.867, 7.232, 19.963], [8.194, 7.105, 23.312], [1.429, 0.991, 19.579], [6.571, 2.054, 19.722], [0.842, 5.116, 17.976], [4.695, 1.858, 23.309], [4.694, 3.324, 21.92], [4.746, 1.005, 19.529], [8.188, 7.582, 18.153], [9.945, 8.258, 23.747], [5.242, 7.167, 15.462], [8.328, 0.945, 19.582], [6.443, 8.26, 23.734], [4.548, 6.2, 19.616], [4.695, 7.11, 23.304], [10.097, 9.895, 19.967], [6.443, 3.01, 23.743], [4.862, 2.372, 17.902], [1.191, 3.321, 21.919], [9.942, 5.816, 23.682], [8.201, 8.57, 21.922], [0.625, 6.062, 16.172], [9.94, 4.44, 22.212], [9.942, 3.008, 23.74], [8.353, 9.955, 18.214], [9.978, 4.674, 20.11], [8.08, 6.137, 19.669], [2.942, 4.441, 22.212], [10.068, 2.003, 19.779], [2.948, 8.26, 23.733], [2.682, 8.6, 18.165], [9.948, 0.568, 23.691], [9.999, 3.581, 18.369], [3.011, 9.944, 19.801], [2.942, 3.009, 23.739], [2.948, 9.692, 22.208], [8.2, 0.594, 21.734], [4.696, 5.845, 21.727], [4.311, 1.853, 14.833], [1.193, 1.856, 23.311], [2.949, 0.568, 23.676], [3.77, 4.494, 15.521], [9.896, 1.18, 15.919], [6.421, 9.999, 20.062], [6.473, 3.61, 18.297], [6.445, 4.441, 22.214], [8.191, 3.317, 21.919], [1.192, 7.107, 23.311], [1.105, 2.285, 17.75], [9.885, 4.149, 16.126], [8.192, 5.844, 21.73], [1.144, 6.054, 19.712], [2.928, 4.932, 20.087], [6.284, 4.768, 20.02], [1.19, 0.598, 21.73], [4.598, 7.919, 18.218], [6.452, 9.693, 22.208], [6.465, 8.782, 18.479], [9.64, 8.594, 18.73], [1.579, 10.358, 17.732], [6.368, 7.281, 19.884], [8.816, 9.231, 14.683], [5.001, 5.337, 17.769], [9.162, 2.92, 13.651], [2.73, 0.305, 12.538], [8.936, 7.736, 13.71], [3.637, 3.344, 14.234], [4.208, 6.018, 16.272], [9.735, 6.79, 14.976], [4.792, 6.38, 12.926], [6.197, 9.496, 14.475], [0.219, 6.865, 10.55], [8.07, 0.595, 12.967], [0.099, 4.505, 13.357], [5.591, 7.814, 13.783], [5.274, 10.399, 17.716], [4.468, 3.775, 12.784], [5.532, 1.39, 16.24], [1.4, 5.314, 14.54], [8.35, 2.324, 17.893], [7.261, 7.353, 13.282], [0.992, 1.009, 16.501]]}, "structure_after_r2SCAN": {"cell_angstrom": [10.5, 10.5, 29.0], "elements": "O O Si O O O O Si O O O Si O O O Si O Si Si O O O O O O O Si O Si Si O O O Si O O Si O Si O Si O O O O Si O O Si O Si O O O O Si O O Si O O Si Si O O Si Si O Si Si O O O O Hf O O O O O O O O O Hf Hf O Hf Hf O O Hf O Hf O O O Hf O Hf Hf O O O O O O Hf Hf O O O Hf Hf O O Hf O Hf O O Hf O O O Hf O O O O Hf Hf O Hf O O O Hf O O O O Hf Hf Ge O O O O O O Ge Ge Ge O O O O O Zr Ge O O Zr O O O Ge", "tags": "100010011000011001001011001001101010111110011001111100111000010011110011221211122212221211122112112121212221221112121211222212211112221121112121111111111111111111111111", "positions_angstrom": [[6.393, 9.158, 9.898], [10.329, 9.98, 5.478], [3.38, 1.358, 6.182], [6.757, 5.049, 8.375], [0.717, 9.394, 10.005], [6.169, 8.656, 5.678], [4.841, 9.188, 7.861], [3.327, 9.27, 11.86], [2.134, 2.66, 13.673], [3.032, 5.545, 5.253], [8.821, 7.913, 5.554], [7.364, 7.682, 6.222], [7.902, 3.769, 6.406], [8.206, 7.203, 10.222], [2.705, 2.676, 10.182], [0.332, 0.782, 6.297], [10.494, 8.426, 7.587], [3.944, 2.176, 9.222], [10.331, 9.633, 8.676], [9.469, 2.91, 8.403], [9.071, 4.69, 10.206], [4.723, 3.605, 9.003], [5.868, 5.125, 10.824], [4.869, 0.896, 9.71], [10.488, 4.592, 6.698], [1.016, 7.548, 5.288], [8.782, 3.145, 9.839], [3.54, 8.05, 5.916], [9.413, 3.357, 6.842], [4.577, 5.238, 11.8], [1.07, 8.288, 17.158], [0.295, 0.471, 7.9], [9.348, 2.032, 10.867], [10.304, 8.426, 5.956], [4.399, 8.851, 12.946], [1.853, 0.997, 5.861], [0.619, 8.276, 11.181], [3.222, 7.083, 16.237], [2.044, 4.168, 10.519], [9.332, 5.923, 12.417], [9.485, 1.538, 12.386], [9.912, 2.078, 5.974], [6.963, 6.157, 5.918], [7.169, 2.975, 9.862], [1.159, 4.617, 9.226], [3.625, 4.202, 6.02], [1.872, 6.428, 7.419], [2.015, 8.315, 11.985], [7.705, 8.435, 9.293], [3.823, 9.134, 10.326], [6.122, 4.178, 9.556], [0.454, 0.937, 12.647], [3.558, 1.579, 7.788], [3.666, 2.724, 5.33], [3.209, 5.256, 10.897], [4.975, 9.774, 9.393], [2.154, 0.31, 14.695], [4.324, 0.111, 5.714], [2.386, 6.914, 5.935], [5.187, 4.408, 6.387], [7.48, 7.823, 7.821], [7.831, 10.087, 14.182], [4.714, 9.126, 6.259], [2.556, 3.998, 7.243], [7.658, 0.712, 15.375], [9.312, 6.16, 10.774], [1.947, 1.053, 13.242], [1.001, 4.139, 11.766], [6.7, 4.818, 6.764], [1.29, 4.928, 7.655], [9.936, 8.537, 12.25], [8.792, 9.638, 9.169], [6.953, 5.956, 23.199], [1.703, 8.71, 21.438], [8.86, 2.438, 15.348], [1.694, 5.982, 21.247], [3.104, 7.483, 19.14], [3.473, 2.124, 19.47], [6.972, 3.139, 15.78], [5.206, 8.712, 21.426], [5.205, 0.737, 21.241], [6.953, 0.706, 23.194], [8.635, 4.906, 17.701], [3.45, 5.957, 23.193], [10.455, 9.83, 21.736], [8.701, 1.993, 22.831], [10.464, 7.37, 19.385], [8.702, 7.242, 22.828], [1.858, 1.16, 19.136], [7.015, 2.162, 19.3], [1.173, 5.376, 17.359], [5.203, 1.994, 22.825], [5.201, 3.46, 21.436], [5.161, 1.109, 19.12], [8.715, 7.709, 17.671], [10.452, 8.394, 23.263], [5.776, 7.118, 15.195], [8.789, 1.089, 19.132], [6.95, 8.397, 23.25], [5.095, 6.31, 19.161], [5.202, 7.247, 22.82], [10.623, 10.044, 19.479], [6.95, 3.147, 23.26], [5.265, 2.438, 17.525], [1.698, 3.458, 21.435], [10.45, 5.953, 23.199], [8.708, 8.707, 21.438], [1.237, 6.575, 15.784], [10.448, 4.576, 21.728], [10.449, 3.145, 23.256], [8.816, 10.08, 17.797], [10.479, 4.805, 19.581], [8.652, 6.244, 19.152], [3.449, 4.578, 21.728], [10.529, 2.164, 19.282], [3.456, 8.396, 23.25], [3.338, 8.832, 17.744], [10.456, 0.704, 23.207], [10.418, 3.712, 17.758], [3.52, 10.057, 19.453], [3.45, 3.146, 23.255], [3.456, 9.829, 21.724], [8.708, 0.731, 21.25], [5.204, 5.982, 21.243], [4.488, 1.856, 14.532], [1.701, 1.993, 22.827], [3.457, 0.705, 23.192], [4.082, 4.449, 15.355], [10.243, 1.018, 15.661], [6.902, 10.118, 19.584], [6.913, 3.674, 17.844], [6.952, 4.578, 21.73], [8.699, 3.453, 21.436], [1.699, 7.244, 22.827], [1.518, 2.426, 17.213], [10.165, 3.925, 15.618], [8.7, 5.981, 21.246], [1.688, 6.087, 19.221], [3.432, 5.038, 19.593], [6.8, 4.888, 19.56], [1.698, 0.735, 21.246], [5.15, 7.949, 17.842], [6.959, 9.829, 21.725], [6.974, 8.872, 18.035], [10.156, 8.764, 18.208], [2.219, 10.577, 17.356], [6.942, 7.392, 19.42], [8.879, 8.954, 14.611], [5.471, 5.363, 17.374], [9.334, 2.868, 13.368], [2.921, 0.333, 12.192], [9.034, 7.58, 13.453], [3.742, 3.358, 14.04], [4.657, 6.008, 15.888], [10.073, 6.633, 14.622], [4.806, 6.386, 12.869], [6.325, 9.542, 14.206], [0.269, 6.84, 10.479], [8.344, 0.496, 12.899], [0.175, 4.648, 13.502], [5.739, 7.852, 13.534], [5.422, 10.385, 17.351], [4.509, 3.79, 12.571], [5.765, 1.385, 15.874], [1.804, 5.367, 14.345], [8.748, 2.434, 17.498], [7.346, 7.426, 12.92], [1.392, 1.034, 16.093]]}, "run_times": ["melt and quench of 2 cells with the learned potential PET-MAD, 64 runs (168 atoms): 2,061 to 5,232 s each on 4 vCPUs (AMD EPYC, Intel Xeon).", "r²SCAN relaxation, 128 runs (168 atoms): 105 to 713 s each on 16 vCPUs (AMD EPYC, Intel Xeon).", "HSE06 single point, 3 runs (168 atoms): 410 to 518 s each on 16 vCPUs (AMD EPYC)."]}